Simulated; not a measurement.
{"formula": "K2NaCuF6", "space_group": "Fm-3m", "property": "Bader charges", "method": {"name": "r²SCAN, with Bader's analysis of the density", "program": "our DFT code", "known_error": "In our tests on over 100 crystals, our DFT code's and VASP's mean charges of an element differed by 0.01 e in the median, and by about 0.3 e at most, in perchlorates, where our DFT code's match a calculation with all the electrons."}, "notes": ["A Bader charge is not an oxidation state: in a salt it's usually smaller, and in an alloy it also counts how the atoms share the space.", "Our own script averages the atoms' charges, and gives any maximum of the density on a bond between two like atoms of a non-metal or metalloid to those atoms.", "The remaining notes are on the crystal's structure and ground state.", "r²SCAN can choose the wrong magnetic order, or give one to a crystal that really has none."], "caution": "The crystal's structure or ground state is in some doubt; see the notes after the results.", "values": {"mean_charges_e": {"K": 0.9, "Na": 0.9, "Cu": 1.75, "F": -0.74}, "mean_basin_volumes_Å3": {"K": 18.5, "Na": 7.3, "Cu": 6.9, "F": 14.3}}, "structure": {"cell": {"a": 8.187}, "sites": [["K", "8c", 0.25, 0.25, 0.25], ["Na", "4a", 0, 0, 0], ["Cu", "4b", 0.5, 0.5, 0.5], ["F", "24e", 0.2695, 0, 0]], "relaxed_in": "r²SCAN", "starting_structure": "a calculated one from the Materials Project"}, "ground_state": {"method": "r²SCAN", "program": "our DFT code", "energy_above_hull_meV_per_atom": 0, "magnetic_order": "antiferromagnetic"}, "notes_on_the_results": {"notes": ["The remaining notes are on the crystal's structure and ground state.", "Without a U, the gap in r²SCAN of a compound with moments on an open d shell can be several times too narrow."]}, "run_times": {"this_property": ["Our DFT code, r²SCAN single point with Bader charges (20 atoms, 216 k-points, spin-polarised): 24 s on 16 vCPUs (AMD EPYC)."]}}